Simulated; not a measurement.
{"material": "amorphous As₃₂Se₃₉Te₂₉", "nominal_atomic_percent": {"As": 32.0, "Se": 39.0, "Te": 29.0}, "how_its_cells_were_made": "A learned potential (a NEP) cooled 6 melts of about 100 atoms (starting temperature 1200 K) at 0.7 K/ps, under 0.3 GPa, and another, PET-MAD, annealed them. VASP, in r²SCAN+rVV10 without spin, then relaxed each glass's atoms and volume at 0 K. The melts were cooled under a load, which was chosen to bring six trial glasses near their measured densities. So fast a quench leaves more disorder than a real glass has, and the composition may really crystallise or unmix.", "cell": "Number 3 of 6. One cell's values scatter about the glass's.", "atoms_in_the_cell": {"As": 32, "Se": 39, "Te": 29}, "structure": {"method": "A learned potential's quench, last relaxed in r²SCAN+rVV10 by our DFT code.", "cubic_cell_side_angstrom": 14.629, "positions_angstrom": {"As": [[14.13, 6.08, 10.99], [6.13, 7.52, 11.33], [5.17, 8.74, 14.3], [1.96, 0.87, 12.63], [4.27, 3.99, 9.34], [10.39, 5.09, 0.67], [5.5, 0.48, 8.46], [4.69, 3.8, 4.14], [12.23, 2.76, 8.74], [9.04, 11.78, 5.9], [5.55, 0.1, 0.26], [3.59, 12.32, 7.08], [4.87, 2.41, 11.24], [0.75, 8.49, 12.95], [1.81, 2.84, 2.19], [8.2, 4.07, 3.56], [10.07, 2.92, 9.94], [11.64, 13.62, 3.68], [10.98, 3.89, 5.33], [9.17, 14.14, 8.69], [11.36, 10.75, 5.75], [1.67, 6.77, 9.79], [9.34, 5.2, 12.19], [10.72, 11.63, 0.16], [14.29, 4.18, 6.3], [7.05, 8.9, 5.33], [0.92, 13.28, 5.06], [2.71, 8.33, 11.37], [8.31, 9.33, 0.7], [3.17, 11.91, 13.87], [1.39, 2.89, 9.53], [13.28, 4.07, 2.81]], "Se": [[4.71, 13.53, 2.17], [6.35, 5.15, 8.8], [1.58, 13.69, 7.35], [11.69, 11.24, 3.41], [4.09, 6.54, 12.27], [7.85, 10.78, 4.04], [9.63, 5.63, 9.91], [0.73, 8.43, 8.32], [8.79, 4.9, 5.77], [9.13, 10.56, 13.35], [1.77, 8.9, 0.47], [0.88, 5.03, 2.52], [10.1, 2.55, 3.46], [4.77, 13.39, 12.92], [4.18, 2.33, 7.59], [9.51, 13.86, 4.81], [6.58, 3.91, 12.05], [6.56, 2.32, 3.88], [12.63, 4.24, 0.51], [10.84, 3.25, 12.23], [0.36, 6.16, 13.24], [1.88, 5.07, 6.76], [14.14, 3.66, 10.92], [11.02, 1.97, 6.75], [5.31, 13.84, 6.42], [2.92, 2.17, 4.22], [6.2, 10.46, 1.05], [14.3, 1.85, 3.04], [10.7, 6.75, 13.52], [1.11, 10.78, 4.84], [1.33, 0.62, 10.29], [5.8, 9.77, 12.14], [7.83, 13.44, 10.57], [10.93, 0.47, 9.99], [7.21, 7.39, 14.36], [10.37, 6.43, 2.62], [2.99, 3.1, 12.58], [12.68, 5.07, 7.89], [0.43, 2.17, 7.36]], "Te": [[10.4, 8.32, 5.41], [7.89, 13.92, 0.94], [7.76, 1.6, 7.77], [12.63, 7.92, 2.63], [11.43, 11.0, 10.58], [1.06, 11.07, 10.35], [2.32, 13.35, 1.32], [3.42, 10.72, 3.74], [6.73, 7.1, 3.45], [1.65, 7.47, 6.0], [11.15, 8.35, 9.83], [4.28, 11.63, 9.57], [14.26, 1.85, 13.52], [7.21, 3.15, 14.39], [4.05, 7.3, 2.71], [9.18, 8.5, 7.92], [11.7, 13.46, 13.19], [13.25, 0.01, 0.68], [7.0, 11.4, 9.27], [13.39, 7.55, 5.41], [9.16, 1.2, 13.87], [12.41, 9.56, 14.43], [4.71, 9.78, 6.07], [0.76, 12.43, 12.78], [13.45, 12.13, 9.14], [5.37, 7.52, 8.78], [4.29, 4.73, 1.65], [13.13, 13.79, 5.88], [14.44, 10.25, 1.61]]}}, "density": {"method": "The volume that VASP's r²SCAN+rVV10 gave after the learned potential's quench.", "known_error": "It was about 4% under the measured density in 32 chalcogenide glasses and films.", "g_per_cm3": 4.87}, "thermal_conductivity": {"method": "Calculated by the harmonic theory of Allen and Feldman, in r²SCAN+rVV10 without spin, by our plane-wave PAW DFT code. That relaxed the cell's atoms again at its volume, to 0.003 eV/Å, and found its force constants by perturbation theory, at 300 eV and Γ. They were interpolated to 4×4×4 wavevectors, with the long-ranged forces of the Born charges. A mode's diffusivity sums its couplings to the others by the heat flux, and we gave that sum's delta function a Gaussian's standard deviation of 0.33 meV, which is four spacings of the lower half of the modes. The modes have Bose–Einstein statistics, and the structure is frozen at every temperature. Anharmonicity, the long free paths of sound waves, any electrons' heat and a film's interfaces are left out.", "known_error": "It usually reads low, and it failed its check on changes. For about 35 chalcogenide glasses and films at room temperature, it gave a median of about 0.75 of the measured value, and 0.6 to 1.15 for eight in ten. Most bulk selenides read about 0.7, as did Ge₂Sb₂Te₅, the best-measured film, while one laboratory's films and two Te-rich glasses mostly read high. It followed the changes among bulk Ge–Ga–Se glasses, but among like tellurides it did worse than assuming none. Other temperatures are unchecked, and many such glasses soften or crystallise below 600 K.", "cautions": ["Some of these results are doubtful; see the notes after them."], "at_300_k_w_per_m_k": 0.133, "along_x_y_and_z_at_300_k_w_per_m_k": [0.163, 0.126, 0.109], "by_temperature_w_per_m_k": {"100 K": 0.123, "150 K": 0.129, "200 K": 0.131, "250 K": 0.132, "300 K": 0.133, "400 K": 0.134, "500 K": 0.134, "600 K": 0.134}, "notes_on_the_results": {"cautions": ["In this cell, some interpolated modes away from Γ are imaginary, and are left out."]}}, "dielectric_response": {"method": "Perturbation theory in r²SCAN+rVV10 by our DFT code, on one shifted k-point, with the ions' part from the harmonic modes at Γ. One soft mode can dominate that part in a cell.", "known_error": "These weren't checked against measurements, and defect levels in a quenched cell's gap can inflate them. In 99 chalcogenide cells the electronic constant was a median 6% above that of a method in VASP, and the static one 9%. In this cell, the program warned that the k-points may be too few for this response.", "electronic_dielectric_constant": 11.2, "static_dielectric_constant": 17.1, "mean_born_charges_e": {"As": 1.58, "Se": -1.32, "Te": 0.04}}, "run_times": ["r²SCAN+rVV10 relaxation, perturbation theory with a field and Allen–Feldman sums in our DFT code (100 atoms): 1,324 s on 16 vCPUs (AMD EPYC)."]}